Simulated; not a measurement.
{"material": "amorphous B₀.₆Be₀.₄O₁.₃ on 4H-SiC", "family": "amorphous insulators on GaN and silicon carbide", "design": {"channel": "4H-SiC", "host": "B", "guest": "Be", "share": 0.4, "nitrogen": 0}, "what": "one periodic stack of amorphous B₀.₆Be₀.₄O₁.₃ and 4H-SiC(0001), with two interfaces", "formula": "Be23B34C120H24O86Si120", "method": "Quenched from the melt with the learned potential PET-MAD, and partly relaxed in r²SCAN with the channel's inner planes held. The barriers use this stack's line-up, HSE06 edges for the channel, and dielectric-dependent PBE0 edges for the vibrating glass. The channel is two mirrored halves, whose backs are capped with hydrogen and face each other across a gap.", "check_against_measurements": {"summary": "Barriers for holes were compared with 18 photoemission values from three groups, mostly of simple oxides on GaN. A change of insulator within one group's values was 0.63 eV off, against 1.03 eV for predicting no change, but among the metal oxides alone it was hardly better than predicting no change. Barriers for electrons failed the same check (1.6 eV off, no better than no change), and oxynitrides, the interface's own dipole and the other properties are unchecked.", "properties": {"barrier for holes": {"bar": "missed, with an error in a change of 0.63 eV, where 0.5 was allowed and predicting no change gives 1.03", "least_change_taken_as_resolved": "0.65 eV"}}, "failed": {"barrier for electrons": "an error in a change of 1.63 eV, against a bar of 0.50 and 1.60 for predicting no change"}}, "known_limit": "Against 12 measured cases on GaN and SiC, ten of this method's conduction edges were within about 0.8 eV, as often high as low. MgO's was about 3 eV too low, and that of an oxide of Al and Ti 1.5 eV too high. So a change in the barrier for electrons between insulators was no better than predicting none.", "caveats": ["By our own rule, a cell is partly crystallised if its cations' strongest Bragg peak is over half a perfect crystal's. Glassy ones have 0.15 to 0.4 of it, and some lie between.", "The hybrid's gaps of these glasses can miss those of real films by about 2 eV either way. Silica's is 9.9 eV against a measured 8.9 (Afanas'ev and Stesmans, 2000), and MgO's barriers on GaN are 2.3 eV for holes and 0.1 for electrons, against a measured 1.2 and 2.8 (Supardan and colleagues, 2019)."], "quench_ps": 14.1, "partly_crystallised": false, "strongest_bragg_peak_of_the_cations": 0.172, "barriers_ev": {"electrons": 2.278, "holes": 3.774}, "r2scan_gap_at_one_k_point_ev": 3.133, "largest_force_left_ev_angstrom": 0.078, "structure_from_learned_potential": {"lattice_angstrom": [[9.228, 5.328, 0.0], [-9.228, 5.328, 0.0], [0.0, 0.0, 45.482]], "sites_fractional": [["Si", 0.0095, 0.5078, 0.6024], ["Si", 0.1679, 0.8394, 0.6009], ["Si", 1.0, 0.9989, 0.6019], ["Si", 0.1612, 0.3332, 0.6025], ["Si", 0.3358, 0.6734, 0.603], ["Si", 0.339, 0.1768, 0.6028], ["Si", 0.4974, 0.4984, 0.6021], ["Si", 0.6674, 0.8356, 0.6014], ["Si", 0.5017, 0.0018, 0.6044], ["Si", 0.6743, 0.3455, 0.6037], ["Si", 0.8342, 0.6648, 0.6018], ["Si", 0.8407, 0.1746, 0.6033], ["C", 0.1723, 0.6743, 0.5879], ["C", 0.3371, 0.0073, 0.5896], ["C", 0.167, 0.168, 0.5892], ["C", 0.3311, 0.5019, 0.5897], ["C", 0.5019, 0.836, 0.5883], ["C", 0.505, 0.3378, 0.5879], ["C", 0.6662, 0.667, 0.5892], ["C", 0.8346, 0.0034, 0.5892], ["C", 0.6697, 0.1721, 0.5913], ["C", 0.8401, 0.5036, 0.588], ["C", 0.9982, 0.8335, 0.5879], ["C", 0.0012, 0.3377, 0.5876], ["Si", 0.1677, 0.6678, 0.5469], ["Si", 0.3345, 0.0017, 0.5476], ["Si", 0.1667, 0.1668, 0.5474], ["Si", 0.3325, 0.5003, 0.5476], ["Si", 0.4998, 0.8336, 0.5472], ["Si", 0.5011, 0.3339, 0.547], ["Si", 0.6662, 0.6663, 0.5473], ["Si", 0.8334, 0.0008, 0.5473], ["Si", 0.6672, 0.1679, 0.5484], ["Si", 0.8345, 0.5002, 0.5471], ["Si", 0.9994, 0.833, 0.5468], ["Si", 0.9999, 0.3341, 0.5469], ["C", 0.1667, 0.5, 0.5334], ["C", 0.3333, 0.8333, 0.5334], ["C", 0.1667, 1.0, 0.5334], ["C", 0.3333, 0.3333, 0.5334], ["C", 0.5, 0.6667, 0.5334], ["C", 0.5, 0.1667, 0.5334], ["C", 0.6667, 0.5, 0.5334], ["C", 0.8333, 0.8333, 0.5334], ["C", 0.6667, 1.0, 0.5334], ["C", 0.8333, 0.3333, 0.5334], ["C", 0.0, 0.6667, 0.5334], ["C", 0.0, 0.1667, 0.5334], ["Si", 0.1667, 0.5, 0.4918], ["Si", 0.3333, 0.8333, 0.4918], ["Si", 0.1667, 1.0, 0.4918], ["Si", 0.3333, 0.3333, 0.4918], ["Si", 0.5, 0.6667, 0.4918], ["Si", 0.5, 0.1667, 0.4918], ["Si", 0.6667, 0.5, 0.4918], ["Si", 0.8333, 0.8333, 0.4918], ["Si", 0.6667, 1.0, 0.4918], ["Si", 0.8333, 0.3333, 0.4918], ["Si", 0.0, 0.6667, 0.4918], ["Si", 0.0, 0.1667, 0.4918], ["C", 0.1667, 0.6667, 0.4779], ["C", 0.3333, 0.0, 0.4779], ["C", 0.1667, 0.1667, 0.4779], ["C", 0.3333, 0.5, 0.4779], ["C", 0.5, 0.8333, 0.4779], ["C", 0.5, 0.3333, 0.4779], ["C", 0.6667, 0.6667, 0.4779], ["C", 0.8333, 0.0, 0.4779], ["C", 0.6667, 0.1667, 0.4779], ["C", 0.8333, 0.5, 0.4779], ["C", 0.0, 0.8333, 0.4779], ["C", 0.0, 0.3333, 0.4779], ["Si", 0.1667, 0.6667, 0.4364], ["Si", 0.3333, 0.0, 0.4364], ["Si", 0.1667, 0.1667, 0.4364], ["Si", 0.3333, 0.5, 0.4364], ["Si", 0.5, 0.8333, 0.4364], ["Si", 0.5, 0.3333, 0.4364], ["Si", 0.6667, 0.6667, 0.4364], ["Si", 0.8333, 0.0, 0.4364], ["Si", 0.6667, 0.1667, 0.4364], ["Si", 0.8333, 0.5, 0.4364], ["Si", 0.0, 0.8333, 0.4364], ["Si", 0.0, 0.3333, 0.4364], ["C", 1.0, 0.5, 0.4227], ["C", 0.1667, 0.8333, 0.4227], ["C", 0.0, 0.0, 0.4227], ["C", 0.1667, 0.3333, 0.4227], ["C", 0.3333, 0.6667, 0.4227], ["C", 0.3333, 0.1667, 0.4227], ["C", 0.5, 0.5, 0.4227], ["C", 0.6667, 0.8333, 0.4227], ["C", 0.5, 1.0, 0.4227], ["C", 0.6667, 0.3333, 0.4227], ["C", 0.8333, 0.6667, 0.4227], ["C", 0.8333, 0.1667, 0.4227], ["Si", 1.0, 0.5, 0.3811], ["Si", 0.1667, 0.8333, 0.3811], ["Si", 0.0, 0.0, 0.3811], ["Si", 0.1667, 0.3333, 0.3811], ["Si", 0.3333, 0.6667, 0.3811], ["Si", 0.3333, 0.1667, 0.3811], ["Si", 0.5, 0.5, 0.3811], ["Si", 0.6667, 0.8333, 0.3811], ["Si", 0.5, 1.0, 0.3811], ["Si", 0.6667, 0.3333, 0.3811], ["Si", 0.8333, 0.6667, 0.3811], ["Si", 0.8333, 0.1667, 0.3811], ["C", 0.1667, 0.6667, 0.3672], ["C", 0.3333, 0.0, 0.3672], ["C", 0.1667, 0.1667, 0.3672], ["C", 0.3333, 0.5, 0.3672], ["C", 0.5, 0.8333, 0.3672], ["C", 0.5, 0.3333, 0.3672], ["C", 0.6667, 0.6667, 0.3672], ["C", 0.8333, 0.0, 0.3672], ["C", 0.6667, 0.1667, 0.3672], ["C", 0.8333, 0.5, 0.3672], ["C", 0.0, 0.8333, 0.3672], ["C", 0.0, 0.3333, 0.3672], ["H", 0.1667, 0.6667, 0.3437], ["H", 0.3333, 0.0, 0.3437], ["H", 0.1667, 0.1667, 0.3437], ["H", 0.3333, 0.5, 0.3437], ["H", 0.5, 0.8333, 0.3437], ["H", 0.5, 0.3333, 0.3437], ["H", 0.6667, 0.6667, 0.3437], ["H", 0.8333, 0.0, 0.3437], ["H", 0.6667, 0.1667, 0.3437], ["H", 0.8333, 0.5, 0.3437], ["H", 0.0, 0.8333, 0.3437], ["H", 0.0, 0.3333, 0.3437], ["Si", 0.0004, 0.5049, 0.0005], ["Si", 0.1596, 0.8269, 0.0009], ["Si", 0.9969, 0.0006, 0.0002], ["Si", 0.175, 0.3382, 0.9997], ["Si", 0.3354, 0.6699, 0.0004], ["Si", 0.3283, 0.158, 0.9981], ["Si", 0.498, 0.5007, 1.0], ["Si", 0.6669, 0.8359, 0.0002], ["Si", 0.498, 0.0009, 0.0012], ["Si", 0.6682, 0.3297, 0.0001], ["Si", 0.8233, 0.6617, 0.9974], ["Si", 0.8295, 0.1711, 0.9992], ["C", 0.1675, 0.6665, 0.0149], ["C", 0.327, 0.9958, 0.0141], ["C", 0.167, 0.1665, 0.013], ["C", 0.3353, 0.5036, 0.0145], ["C", 0.501, 0.835, 0.014], ["C", 0.4972, 0.3299, 0.0118], ["C", 0.6632, 0.6667, 0.0135], ["C", 0.8326, 0.0042, 0.0133], ["C", 0.6654, 0.1659, 0.0154], ["C", 0.8314, 0.5005, 0.0136], ["C", 0.993, 0.8303, 0.0127], ["C", 0.0028, 0.3358, 0.012], ["Si", 0.1671, 0.6667, 0.0558], ["Si", 0.332, 0.9995, 0.0554], ["Si", 0.1671, 0.1665, 0.055], ["Si", 0.3338, 0.5008, 0.0556], ["Si", 0.5003, 0.8335, 0.0554], ["Si", 0.4993, 0.3322, 0.0545], ["Si", 0.666, 0.6665, 0.0551], ["Si", 0.8331, 0.001, 0.0551], ["Si", 0.6668, 0.1667, 0.0559], ["Si", 0.8329, 0.5005, 0.055], ["Si", 0.9983, 0.8324, 0.0548], ["Si", 0.0006, 0.3338, 0.0547], ["C", 0.1667, 0.5, 0.0691], ["C", 0.3333, 0.8333, 0.0691], ["C", 0.1667, 1.0, 0.0691], ["C", 0.3333, 0.3333, 0.0691], ["C", 0.5, 0.6667, 0.0691], ["C", 0.5, 0.1667, 0.0691], ["C", 0.6667, 0.5, 0.0691], ["C", 0.8333, 0.8333, 0.0691], ["C", 0.6667, 1.0, 0.0691], ["C", 0.8333, 0.3333, 0.0691], ["C", 0.0, 0.6667, 0.0691], ["C", 0.0, 0.1667, 0.0691], ["Si", 0.1667, 0.5, 0.1107], ["Si", 0.3333, 0.8333, 0.1107], ["Si", 0.1667, 1.0, 0.1107], ["Si", 0.3333, 0.3333, 0.1107], ["Si", 0.5, 0.6667, 0.1107], ["Si", 0.5, 0.1667, 0.1107], ["Si", 0.6667, 0.5, 0.1107], ["Si", 0.8333, 0.8333, 0.1107], ["Si", 0.6667, 1.0, 0.1107], ["Si", 0.8333, 0.3333, 0.1107], ["Si", 0.0, 0.6667, 0.1107], ["Si", 0.0, 0.1667, 0.1107], ["C", 0.1667, 0.6667, 0.1246], ["C", 0.3333, 0.0, 0.1246], ["C", 0.1667, 0.1667, 0.1246], ["C", 0.3333, 0.5, 0.1246], ["C", 0.5, 0.8333, 0.1246], ["C", 0.5, 0.3333, 0.1246], ["C", 0.6667, 0.6667, 0.1246], ["C", 0.8333, 0.0, 0.1246], ["C", 0.6667, 0.1667, 0.1246], ["C", 0.8333, 0.5, 0.1246], ["C", 0.0, 0.8333, 0.1246], ["C", 0.0, 0.3333, 0.1246], ["Si", 0.1667, 0.6667, 0.1661], ["Si", 0.3333, 0.0, 0.1661], ["Si", 0.1667, 0.1667, 0.1661], ["Si", 0.3333, 0.5, 0.1661], ["Si", 0.5, 0.8333, 0.1661], ["Si", 0.5, 0.3333, 0.1661], ["Si", 0.6667, 0.6667, 0.1661], ["Si", 0.8333, 0.0, 0.1661], ["Si", 0.6667, 0.1667, 0.1661], ["Si", 0.8333, 0.5, 0.1661], ["Si", 0.0, 0.8333, 0.1661], ["Si", 0.0, 0.3333, 0.1661], ["C", 1.0, 0.5, 0.1798], ["C", 0.1667, 0.8333, 0.1798], ["C", 0.0, 0.0, 0.1798], ["C", 0.1667, 0.3333, 0.1798], ["C", 0.3333, 0.6667, 0.1798], ["C", 0.3333, 0.1667, 0.1798], ["C", 0.5, 0.5, 0.1798], ["C", 0.6667, 0.8333, 0.1798], ["C", 0.5, 1.0, 0.1798], ["C", 0.6667, 0.3333, 0.1798], ["C", 0.8333, 0.6667, 0.1798], ["C", 0.8333, 0.1667, 0.1798], ["Si", 1.0, 0.5, 0.2214], ["Si", 0.1667, 0.8333, 0.2214], ["Si", 0.0, 0.0, 0.2214], ["Si", 0.1667, 0.3333, 0.2214], ["Si", 0.3333, 0.6667, 0.2214], ["Si", 0.3333, 0.1667, 0.2214], ["Si", 0.5, 0.5, 0.2214], ["Si", 0.6667, 0.8333, 0.2214], ["Si", 0.5, 1.0, 0.2214], ["Si", 0.6667, 0.3333, 0.2214], ["Si", 0.8333, 0.6667, 0.2214], ["Si", 0.8333, 0.1667, 0.2214], ["C", 0.1667, 0.6667, 0.2353], ["C", 0.3333, 0.0, 0.2353], ["C", 0.1667, 0.1667, 0.2353], ["C", 0.3333, 0.5, 0.2353], ["C", 0.5, 0.8333, 0.2353], ["C", 0.5, 0.3333, 0.2353], ["C", 0.6667, 0.6667, 0.2353], ["C", 0.8333, 0.0, 0.2353], ["C", 0.6667, 0.1667, 0.2353], ["C", 0.8333, 0.5, 0.2353], ["C", 0.0, 0.8333, 0.2353], ["C", 0.0, 0.3333, 0.2353], ["H", 0.1667, 0.6667, 0.2588], ["H", 0.3333, 0.0, 0.2588], ["H", 0.1667, 0.1667, 0.2588], ["H", 0.3333, 0.5, 0.2588], ["H", 0.5, 0.8333, 0.2588], ["H", 0.5, 0.3333, 0.2588], ["H", 0.6667, 0.6667, 0.2588], ["H", 0.8333, 0.0, 0.2588], ["H", 0.6667, 0.1667, 0.2588], ["H", 0.8333, 0.5, 0.2588], ["H", 0.0, 0.8333, 0.2588], ["H", 0.0, 0.3333, 0.2588], ["B", 0.7179, 0.8242, 0.938], ["O", 0.7571, 0.2687, 0.9194], ["O", 0.1827, 0.6684, 0.9279], ["O", 0.1636, 0.7279, 0.6783], ["Be", 0.1373, 0.9755, 0.7033], ["B", 0.001, 0.3569, 0.7086], ["O", 0.4568, 0.0151, 0.7974], ["O", 0.1791, 0.3871, 0.8652], ["B", 0.1193, 0.8067, 0.6642], ["O", 0.4351, 0.8107, 0.9207], ["B", 0.2948, 0.1802, 0.7513], ["O", 0.9696, 0.8694, 0.7741], ["B", 0.3224, 0.7201, 0.9375], ["O", 0.7948, 0.419, 0.8135], ["O", 0.0339, 0.8611, 0.6783], ["O", 0.6557, 0.1952, 0.8378], ["Be", 0.1468, 0.0048, 0.8363], ["O", 0.7326, 0.5259, 0.6826], ["O", 0.9743, 0.6523, 0.8314], ["O", 0.0993, 0.0721, 0.9175], ["B", 0.3341, 0.2612, 0.8532], ["Be", 0.676, 0.5778, 0.937], ["B", 0.217, 0.8292, 0.7415], ["B", 0.35, 0.3975, 0.9496], ["Be", 0.8686, 0.375, 0.782], ["O", 0.124, 0.7336, 0.7628], ["O", 0.4792, 0.4757, 0.6378], ["O", 0.8435, 0.9275, 0.9224], ["O", 0.2178, 0.3511, 0.9646], ["O", 0.7387, 0.0167, 0.8122], ["O", 0.4846, 0.4936, 0.9631], ["O", 0.4671, 0.5264, 0.7597], ["O", 0.0104, 0.2998, 0.6822], ["O", 0.3489, 0.8344, 0.7366], ["O", 0.689, 0.3846, 0.6389], ["B", 0.3096, 0.24, 0.7004], ["O", 0.0081, 0.2916, 0.8263], ["O", 0.8193, 0.7167, 0.8774], ["B", 0.87, 0.5691, 0.8122], ["O", 0.3421, 0.6731, 0.9646], ["Be", 0.0505, 0.0415, 0.7827], ["O", 0.8115, 0.8142, 0.8165], ["O", 0.1581, 0.8501, 0.636], ["O", 0.6676, 0.6599, 0.7261], ["O", 0.1816, 0.1248, 0.6935], ["O", 0.2199, 0.3873, 0.7955], ["B", 0.6972, 0.8636, 0.6665], ["O", 0.0903, 0.5447, 0.8582], ["O", 0.5924, 0.9922, 0.891], ["Be", 0.1767, 0.6334, 0.6542], ["Be", 0.4812, 0.8427, 0.6533], ["B", 0.4728, 0.9458, 0.9092], ["O", 0.29, 0.7648, 0.8091], ["O", 0.351, 0.2119, 0.6383], ["O", 0.0105, 0.5326, 0.9647], ["O", 0.5152, 0.9062, 0.8428], ["O", 0.8451, 0.4293, 0.754], ["Be", 0.3807, 0.7574, 0.8356], ["O", 0.3539, 0.1449, 0.7751], ["O", 0.3377, 0.6919, 0.6399], ["Be", 0.0371, 0.1926, 0.7494], ["O", 0.8186, 0.1901, 0.9636], ["B", 0.4046, 0.3444, 0.6526], ["O", 0.5638, 0.158, 0.7544], ["O", 0.0403, 0.7191, 0.8793], ["O", 0.7767, 0.1917, 0.7773], ["Be", 0.7448, 0.5485, 0.8824], ["O", 0.4103, 0.0251, 0.9151], ["Be", 0.3294, 0.5035, 0.7725], ["B", 0.0537, 0.269, 0.8542], ["B", 0.32, 0.9088, 0.8114], ["O", 0.5902, 0.866, 0.683], ["O", 0.8255, 0.6489, 0.6377], ["B", 0.0057, 0.2759, 0.6532], ["O", 0.0504, 0.4739, 0.792], ["O", 0.6767, 0.8449, 0.9644], ["O", 0.843, 0.6378, 0.7896], ["B", 0.3789, 0.7311, 0.7458], ["Be", 0.4059, 0.0545, 0.9473], ["O", 0.4914, 0.0092, 0.9665], ["B", 0.8221, 0.098, 0.7894], ["Be", 0.2546, 0.1742, 0.9321], ["O", 0.9926, 0.1429, 0.8675], ["O", 0.1866, 0.9217, 0.7285], ["O", 0.0323, 0.309, 0.7334], ["O", 0.8247, 0.884, 0.6774], ["Be", 0.6009, 0.898, 0.717], ["O", 0.9681, 0.4669, 0.7083], ["O", 0.136, 0.3209, 0.6383], ["Be", 0.0858, 0.0839, 0.8818], ["B", 0.7277, 0.3361, 0.8402], ["B", 0.2101, 0.5264, 0.8603], ["O", 0.6486, 0.7058, 0.9202], ["O", 0.9959, 0.0058, 0.9645], ["B", 0.9676, 0.7929, 0.8726], ["B", 0.9069, 0.508, 0.7301], ["B", 0.0399, 0.6362, 0.8567], ["O", 0.9905, 0.9823, 0.6377], ["O", 0.3186, 0.1304, 0.9612], ["B", 0.4613, 0.1119, 0.7754], ["O", 0.1424, 0.7961, 0.965], ["O", 0.3729, 0.2512, 0.7277], ["B", 0.7533, 0.2578, 0.9485], ["B", 0.5511, 0.6319, 0.7407], ["O", 0.7929, 0.6482, 0.9624], ["O", 0.2609, 0.164, 0.8715], ["O", 0.6825, 0.0372, 0.7345], ["Be", 0.9707, 0.7296, 0.7576], ["O", 0.4984, 0.9798, 0.6393], ["Be", 0.1756, 0.6438, 0.783], ["O", 0.6852, 0.4826, 0.9119], ["O", 0.9331, 0.0966, 0.776], ["B", 0.6002, 0.9221, 0.8676], ["O", 0.3883, 0.3332, 0.8299], ["O", 0.3899, 0.3529, 0.6818], ["O", 0.6975, 0.8724, 0.8647], ["O", 0.242, 0.945, 0.8271], ["O", 0.5082, 0.7465, 0.7357], ["O", 0.7416, 0.4134, 0.866], ["O", 0.904, 0.6399, 0.7281], ["B", 0.9478, 0.9077, 0.6629], ["B", 0.7488, 0.5178, 0.6542], ["O", 0.0355, 0.9313, 0.8634], ["Be", 0.711, 0.3576, 0.9026], ["O", 0.3459, 0.3334, 0.9245], ["B", 0.8707, 0.7821, 0.7947], ["B", 0.1041, 0.6631, 0.9521], ["O", 0.3442, 0.6325, 0.8548], ["B", 0.6747, 0.1279, 0.7531], ["Be", 0.7654, 0.9077, 0.832], ["Be", 0.7622, 0.6109, 0.7107], ["Be", 0.7393, 0.7968, 0.8909], ["Be", 0.2489, 0.2629, 0.8091], ["B", 0.9803, 0.0047, 0.9351], ["O", 0.6509, 0.8305, 0.6377], ["O", 0.1546, 0.1486, 0.756], ["O", 0.0404, 0.5226, 0.6374], ["O", 0.8733, 0.1906, 0.639], ["O", 0.2906, 0.6208, 0.7638], ["O", 0.131, 0.105, 0.8132], ["B", 0.0938, 0.3863, 0.8051], ["O", 0.6823, 0.3174, 0.9646], ["Be", 0.603, 0.0499, 0.8224]]}, "structure_after_r2scan": {"lattice_angstrom": [[9.228, 5.328, 0.0], [-9.228, 5.328, 0.0], [0.0, 0.0, 45.482]], "sites_fractional": [["Si", 0.0082, 0.5047, 0.6022], ["Si", 0.1664, 0.8362, 0.6008], ["Si", 0.9994, 0.9964, 0.6019], ["Si", 0.1603, 0.3306, 0.6027], ["Si", 0.3349, 0.6707, 0.6028], ["Si", 0.3378, 0.1729, 0.6025], ["Si", 0.4954, 0.4945, 0.6027], ["Si", 0.6664, 0.833, 0.6013], ["Si", 0.5008, 0.9996, 0.6044], ["Si", 0.6732, 0.3424, 0.6032], ["Si", 0.8329, 0.6619, 0.6017], ["Si", 0.8396, 0.172, 0.6033], ["C", 0.1712, 0.672, 0.5879], ["C", 0.3358, 0.0041, 0.5896], ["C", 0.1662, 0.1659, 0.5894], ["C", 0.3305, 0.4996, 0.5901], ["C", 0.5014, 0.8341, 0.5883], ["C", 0.5038, 0.3353, 0.588], ["C", 0.6647, 0.6642, 0.5896], ["C", 0.834, 0.001, 0.5894], ["C", 0.6689, 0.1696, 0.5914], ["C", 0.8392, 0.5014, 0.588], ["C", 0.9973, 0.8312, 0.588], ["C", 0.0004, 0.3353, 0.5876], ["Si", 0.1676, 0.6674, 0.5469], ["Si", 0.3343, 0.0011, 0.5476], ["Si", 0.1664, 0.1664, 0.5475], ["Si", 0.3324, 0.4999, 0.5477], ["Si", 0.4997, 0.8333, 0.5471], ["Si", 0.501, 0.3336, 0.5471], ["Si", 0.6658, 0.6656, 0.5474], ["Si", 0.8334, 0.0004, 0.5474], ["Si", 0.6671, 0.1674, 0.5483], ["Si", 0.8346, 0.4999, 0.547], ["Si", 0.9991, 0.8325, 0.5468], ["Si", 0.9998, 0.3337, 0.5469], ["C", 0.1667, 0.5, 0.5334], ["C", 0.3333, 0.8333, 0.5334], ["C", 0.1667, 1.0, 0.5334], ["C", 0.3333, 0.3333, 0.5334], ["C", 0.5, 0.6667, 0.5334], ["C", 0.5, 0.1667, 0.5334], ["C", 0.6667, 0.5, 0.5334], ["C", 0.8333, 0.8333, 0.5334], ["C", 0.6667, 1.0, 0.5334], ["C", 0.8333, 0.3333, 0.5334], ["C", 0.0, 0.6667, 0.5334], ["C", 0.0, 0.1667, 0.5334], ["Si", 0.1667, 0.5, 0.4918], ["Si", 0.3333, 0.8333, 0.4918], ["Si", 0.1667, 1.0, 0.4918], ["Si", 0.3333, 0.3333, 0.4918], ["Si", 0.5, 0.6667, 0.4918], ["Si", 0.5, 0.1667, 0.4918], ["Si", 0.6667, 0.5, 0.4918], ["Si", 0.8333, 0.8333, 0.4918], ["Si", 0.6667, 1.0, 0.4918], ["Si", 0.8333, 0.3333, 0.4918], ["Si", 0.0, 0.6667, 0.4918], ["Si", 0.0, 0.1667, 0.4918], ["C", 0.1667, 0.6667, 0.4779], ["C", 0.3333, 0.0, 0.4779], ["C", 0.1667, 0.1667, 0.4779], ["C", 0.3333, 0.5, 0.4779], ["C", 0.5, 0.8333, 0.4779], ["C", 0.5, 0.3333, 0.4779], ["C", 0.6667, 0.6667, 0.4779], ["C", 0.8333, 0.0, 0.4779], ["C", 0.6667, 0.1667, 0.4779], ["C", 0.8333, 0.5, 0.4779], ["C", 0.0, 0.8333, 0.4779], ["C", 0.0, 0.3333, 0.4779], ["Si", 0.1667, 0.6667, 0.4364], ["Si", 0.3333, 0.0, 0.4364], ["Si", 0.1667, 0.1667, 0.4364], ["Si", 0.3333, 0.5, 0.4364], ["Si", 0.5, 0.8333, 0.4364], ["Si", 0.5, 0.3333, 0.4364], ["Si", 0.6667, 0.6667, 0.4364], ["Si", 0.8333, 0.0, 0.4364], ["Si", 0.6667, 0.1667, 0.4364], ["Si", 0.8333, 0.5, 0.4364], ["Si", 0.0, 0.8333, 0.4364], ["Si", 0.0, 0.3333, 0.4364], ["C", 1.0, 0.5, 0.4227], ["C", 0.1667, 0.8333, 0.4227], ["C", 0.0, 0.0, 0.4227], ["C", 0.1667, 0.3333, 0.4227], ["C", 0.3333, 0.6667, 0.4227], ["C", 0.3333, 0.1667, 0.4227], ["C", 0.5, 0.5, 0.4227], ["C", 0.6667, 0.8333, 0.4227], ["C", 0.5, 1.0, 0.4227], ["C", 0.6667, 0.3333, 0.4227], ["C", 0.8333, 0.6667, 0.4227], ["C", 0.8333, 0.1667, 0.4227], ["Si", 1.0, 0.5, 0.3811], ["Si", 0.1667, 0.8333, 0.3811], ["Si", 0.0, 0.0, 0.3811], ["Si", 0.1667, 0.3333, 0.3811], ["Si", 0.3333, 0.6667, 0.3811], ["Si", 0.3333, 0.1667, 0.3811], ["Si", 0.5, 0.5, 0.3811], ["Si", 0.6667, 0.8333, 0.3811], ["Si", 0.5, 1.0, 0.3811], ["Si", 0.6667, 0.3333, 0.3811], ["Si", 0.8333, 0.6667, 0.3811], ["Si", 0.8333, 0.1667, 0.3811], ["C", 0.1667, 0.6667, 0.3672], ["C", 0.3333, 0.0, 0.3672], ["C", 0.1667, 0.1667, 0.3672], ["C", 0.3333, 0.5, 0.3672], ["C", 0.5, 0.8333, 0.3672], ["C", 0.5, 0.3333, 0.3672], ["C", 0.6667, 0.6667, 0.3672], ["C", 0.8333, 0.0, 0.3672], ["C", 0.6667, 0.1667, 0.3672], ["C", 0.8333, 0.5, 0.3672], ["C", 0.0, 0.8333, 0.3672], ["C", 0.0, 0.3333, 0.3672], ["H", 0.1667, 0.6667, 0.3437], ["H", 0.3333, 0.0, 0.3437], ["H", 0.1667, 0.1667, 0.3437], ["H", 0.3333, 0.5, 0.3437], ["H", 0.5, 0.8333, 0.3437], ["H", 0.5, 0.3333, 0.3437], ["H", 0.6667, 0.6667, 0.3437], ["H", 0.8333, 0.0, 0.3437], ["H", 0.6667, 0.1667, 0.3437], ["H", 0.8333, 0.5, 0.3437], ["H", 0.0, 0.8333, 0.3437], ["H", 0.0, 0.3333, 0.3437], ["Si", 0.9993, 0.5025, 0.0009], ["Si", 0.1594, 0.8254, 0.001], ["Si", 0.9975, 0.9994, 0.0004], ["Si", 0.1742, 0.3362, 1.0], ["Si", 0.3346, 0.6674, 0.0007], ["Si", 0.3289, 0.1565, 0.9981], ["Si", 0.4978, 0.4988, 0.0003], ["Si", 0.6663, 0.8334, 0.0003], ["Si", 0.4979, 0.9987, 0.0012], ["Si", 0.6685, 0.3279, 0.0003], ["Si", 0.8236, 0.6596, 0.9979], ["Si", 0.8294, 0.1683, 0.9998], ["C", 0.1671, 0.6649, 0.015], ["C", 0.3273, 0.9943, 0.0139], ["C", 0.167, 0.165, 0.013], ["C", 0.3348, 0.5016, 0.0146], ["C", 0.5007, 0.8331, 0.0139], ["C", 0.4978, 0.3286, 0.0117], ["C", 0.6632, 0.665, 0.0136], ["C", 0.8325, 0.0017, 0.0133], ["C", 0.6648, 0.1638, 0.0154], ["C", 0.831, 0.4985, 0.0138], ["C", 0.9935, 0.8295, 0.0127], ["C", 0.0025, 0.3339, 0.0121], ["Si", 0.167, 0.6664, 0.0558], ["Si", 0.3318, 0.9991, 0.0553], ["Si", 0.1672, 0.1662, 0.055], ["Si", 0.3337, 0.5006, 0.0557], ["Si", 0.5003, 0.8332, 0.0554], ["Si", 0.4993, 0.3318, 0.0546], ["Si", 0.6659, 0.6662, 0.0552], ["Si", 0.8329, 0.0005, 0.0551], ["Si", 0.6665, 0.1661, 0.0558], ["Si", 0.8328, 0.5, 0.0552], ["Si", 0.9983, 0.8321, 0.0548], ["Si", 0.0007, 0.3335, 0.0548], ["C", 0.1667, 0.5, 0.0691], ["C", 0.3333, 0.8333, 0.0691], ["C", 0.1667, 1.0, 0.0691], ["C", 0.3333, 0.3333, 0.0691], ["C", 0.5, 0.6667, 0.0691], ["C", 0.5, 0.1667, 0.0691], ["C", 0.6667, 0.5, 0.0691], ["C", 0.8333, 0.8333, 0.0691], ["C", 0.6667, 1.0, 0.0691], ["C", 0.8333, 0.3333, 0.0691], ["C", 0.0, 0.6667, 0.0691], ["C", 0.0, 0.1667, 0.0691], ["Si", 0.1667, 0.5, 0.1107], ["Si", 0.3333, 0.8333, 0.1107], ["Si", 0.1667, 1.0, 0.1107], ["Si", 0.3333, 0.3333, 0.1107], ["Si", 0.5, 0.6667, 0.1107], ["Si", 0.5, 0.1667, 0.1107], ["Si", 0.6667, 0.5, 0.1107], ["Si", 0.8333, 0.8333, 0.1107], ["Si", 0.6667, 1.0, 0.1107], ["Si", 0.8333, 0.3333, 0.1107], ["Si", 0.0, 0.6667, 0.1107], ["Si", 0.0, 0.1667, 0.1107], ["C", 0.1667, 0.6667, 0.1246], ["C", 0.3333, 0.0, 0.1246], ["C", 0.1667, 0.1667, 0.1246], ["C", 0.3333, 0.5, 0.1246], ["C", 0.5, 0.8333, 0.1246], ["C", 0.5, 0.3333, 0.1246], ["C", 0.6667, 0.6667, 0.1246], ["C", 0.8333, 0.0, 0.1246], ["C", 0.6667, 0.1667, 0.1246], ["C", 0.8333, 0.5, 0.1246], ["C", 0.0, 0.8333, 0.1246], ["C", 0.0, 0.3333, 0.1246], ["Si", 0.1667, 0.6667, 0.1661], ["Si", 0.3333, 0.0, 0.1661], ["Si", 0.1667, 0.1667, 0.1661], ["Si", 0.3333, 0.5, 0.1661], ["Si", 0.5, 0.8333, 0.1661], ["Si", 0.5, 0.3333, 0.1661], ["Si", 0.6667, 0.6667, 0.1661], ["Si", 0.8333, 0.0, 0.1661], ["Si", 0.6667, 0.1667, 0.1661], ["Si", 0.8333, 0.5, 0.1661], ["Si", 0.0, 0.8333, 0.1661], ["Si", 0.0, 0.3333, 0.1661], ["C", 1.0, 0.5, 0.1798], ["C", 0.1667, 0.8333, 0.1798], ["C", 0.0, 0.0, 0.1798], ["C", 0.1667, 0.3333, 0.1798], ["C", 0.3333, 0.6667, 0.1798], ["C", 0.3333, 0.1667, 0.1798], ["C", 0.5, 0.5, 0.1798], ["C", 0.6667, 0.8333, 0.1798], ["C", 0.5, 1.0, 0.1798], ["C", 0.6667, 0.3333, 0.1798], ["C", 0.8333, 0.6667, 0.1798], ["C", 0.8333, 0.1667, 0.1798], ["Si", 1.0, 0.5, 0.2214], ["Si", 0.1667, 0.8333, 0.2214], ["Si", 0.0, 0.0, 0.2214], ["Si", 0.1667, 0.3333, 0.2214], ["Si", 0.3333, 0.6667, 0.2214], ["Si", 0.3333, 0.1667, 0.2214], ["Si", 0.5, 0.5, 0.2214], ["Si", 0.6667, 0.8333, 0.2214], ["Si", 0.5, 1.0, 0.2214], ["Si", 0.6667, 0.3333, 0.2214], ["Si", 0.8333, 0.6667, 0.2214], ["Si", 0.8333, 0.1667, 0.2214], ["C", 0.1667, 0.6667, 0.2353], ["C", 0.3333, 0.0, 0.2353], ["C", 0.1667, 0.1667, 0.2353], ["C", 0.3333, 0.5, 0.2353], ["C", 0.5, 0.8333, 0.2353], ["C", 0.5, 0.3333, 0.2353], ["C", 0.6667, 0.6667, 0.2353], ["C", 0.8333, 0.0, 0.2353], ["C", 0.6667, 0.1667, 0.2353], ["C", 0.8333, 0.5, 0.2353], ["C", 0.0, 0.8333, 0.2353], ["C", 0.0, 0.3333, 0.2353], ["H", 0.1667, 0.6667, 0.2588], ["H", 0.3333, 0.0, 0.2588], ["H", 0.1667, 0.1667, 0.2588], ["H", 0.3333, 0.5, 0.2588], ["H", 0.5, 0.8333, 0.2588], ["H", 0.5, 0.3333, 0.2588], ["H", 0.6667, 0.6667, 0.2588], ["H", 0.8333, 0.0, 0.2588], ["H", 0.6667, 0.1667, 0.2588], ["H", 0.8333, 0.5, 0.2588], ["H", 0.0, 0.8333, 0.2588], ["H", 0.0, 0.3333, 0.2588], ["B", 0.7182, 0.8145, 0.9388], ["O", 0.7525, 0.2554, 0.9198], ["O", 0.1796, 0.663, 0.9282], ["O", 0.1587, 0.7185, 0.6784], ["Be", 0.1338, 0.9514, 0.7034], ["B", 0.0053, 0.3417, 0.7103], ["O", 0.4692, 0.9894, 0.7981], ["O", 0.1649, 0.3456, 0.8645], ["B", 0.1132, 0.7949, 0.6638], ["O", 0.4309, 0.7972, 0.9202], ["B", 0.2996, 0.1507, 0.7516], ["O", 0.9733, 0.8433, 0.7767], ["B", 0.3184, 0.7112, 0.9377], ["O", 0.7958, 0.3998, 0.8155], ["O", 0.0259, 0.8472, 0.6781], ["O", 0.6567, 0.1759, 0.84], ["Be", 0.1566, 0.9778, 0.8354], ["O", 0.7433, 0.5184, 0.6828], ["O", 0.9888, 0.6318, 0.8298], ["O", 0.0998, 0.0694, 0.9172], ["B", 0.3437, 0.2519, 0.8547], ["Be", 0.6775, 0.5694, 0.9379], ["B", 0.216, 0.8048, 0.7424], ["B", 0.3496, 0.3968, 0.9499], ["Be", 0.8714, 0.3607, 0.7845], ["O", 0.1309, 0.7153, 0.7646], ["O", 0.475, 0.4665, 0.6386], ["O", 0.8464, 0.9173, 0.9231], ["O", 0.2176, 0.3487, 0.9647], ["O", 0.7612, 0.0158, 0.8162], ["O", 0.4845, 0.491, 0.9633], ["O", 0.472, 0.5106, 0.7577], ["O", 0.0073, 0.2917, 0.6827], ["O", 0.3476, 0.8172, 0.7354], ["O", 0.6889, 0.3805, 0.6386], ["B", 0.3212, 0.2197, 0.7009], ["O", 0.0116, 0.2655, 0.8233], ["O", 0.8386, 0.7103, 0.8802], ["B", 0.8621, 0.5523, 0.815], ["O", 0.3388, 0.6671, 0.9648], ["Be", 0.0561, 0.0188, 0.7845], ["O", 0.8676, 0.8471, 0.8221], ["O", 0.1559, 0.8425, 0.6361], ["O", 0.6748, 0.654, 0.7248], ["O", 0.1942, 0.1031, 0.6939], ["O", 0.2288, 0.3687, 0.7944], ["B", 0.6951, 0.8594, 0.6663], ["O", 0.0924, 0.515, 0.8577], ["O", 0.5949, 0.9782, 0.8918], ["Be", 0.1761, 0.6273, 0.6538], ["Be", 0.4802, 0.8394, 0.6527], ["B", 0.4731, 0.9343, 0.9093], ["O", 0.3025, 0.7387, 0.8099], ["O", 0.351, 0.2034, 0.6382], ["O", 0.0082, 0.5292, 0.965], ["O", 0.524, 0.8786, 0.8443], ["O", 0.8451, 0.4202, 0.7574], ["Be", 0.3927, 0.7273, 0.8365], ["O", 0.3533, 0.1025, 0.7741], ["O", 0.337, 0.6885, 0.6399], ["Be", 0.0435, 0.1698, 0.7503], ["O", 0.8181, 0.184, 0.9641], ["B", 0.4068, 0.3338, 0.6529], ["O", 0.5762, 0.1384, 0.7559], ["O", 0.047, 0.6909, 0.8785], ["O", 0.7909, 0.178, 0.7785], ["Be", 0.7546, 0.5402, 0.8839], ["O", 0.411, 0.0146, 0.9149], ["Be", 0.3343, 0.4861, 0.7709], ["B", 0.048, 0.2334, 0.8506], ["B", 0.3329, 0.8827, 0.812], ["O", 0.5897, 0.8618, 0.6833], ["O", 0.8248, 0.6447, 0.6378], ["B", 0.0038, 0.2706, 0.6534], ["O", 0.0577, 0.4557, 0.7919], ["O", 0.6745, 0.8393, 0.9643], ["O", 0.8069, 0.6203, 0.7996], ["B", 0.3807, 0.7147, 0.7449], ["Be", 0.4043, 0.0475, 0.947], ["O", 0.4906, 0.0046, 0.9663], ["B", 0.8373, 0.087, 0.792], ["Be", 0.2549, 0.174, 0.9326], ["O", 0.9815, 0.0968, 0.8611], ["O", 0.1564, 0.8795, 0.7304], ["O", 0.0385, 0.2849, 0.7336], ["O", 0.823, 0.8798, 0.6771], ["Be", 0.6089, 0.8855, 0.7174], ["O", 0.9771, 0.4549, 0.7128], ["O", 0.1343, 0.3171, 0.6386], ["Be", 0.0959, 0.0657, 0.8814], ["B", 0.7271, 0.3176, 0.8418], ["B", 0.2072, 0.4906, 0.8595], ["O", 0.6526, 0.6967, 0.9207], ["O", 0.0007, 0.008, 0.9646], ["B", 0.9856, 0.7765, 0.8743], ["B", 0.9108, 0.4959, 0.7336], ["B", 0.0474, 0.6112, 0.8554], ["O", 0.9916, 0.978, 0.638], ["O", 0.3193, 0.1273, 0.9608], ["B", 0.4694, 0.0825, 0.7758], ["O", 0.1413, 0.7929, 0.965], ["O", 0.381, 0.2254, 0.7285], ["B", 0.7516, 0.2497, 0.9491], ["B", 0.5572, 0.6198, 0.7396], ["O", 0.7942, 0.6442, 0.9629], ["O", 0.2719, 0.1612, 0.8741], ["O", 0.6957, 0.0192, 0.7361], ["Be", 0.0037, 0.7517, 0.7525], ["O", 0.4969, 0.9769, 0.6394], ["Be", 0.1815, 0.6238, 0.7839], ["O", 0.6874, 0.4736, 0.9128], ["O", 0.9416, 0.0763, 0.7772], ["B", 0.61, 0.905, 0.8696], ["O", 0.3969, 0.3203, 0.8309], ["O", 0.3987, 0.3357, 0.6828], ["O", 0.7173, 0.869, 0.868], ["O", 0.2532, 0.92, 0.8269], ["O", 0.5117, 0.7339, 0.7354], ["O", 0.7397, 0.3991, 0.867], ["O", 0.9066, 0.6267, 0.7299], ["B", 0.945, 0.9002, 0.6626], ["B", 0.7522, 0.5123, 0.6541], ["O", 0.0655, 0.9163, 0.866], ["Be", 0.7074, 0.3455, 0.9033], ["O", 0.3448, 0.3328, 0.9246], ["B", 0.8795, 0.7732, 0.8002], ["B", 0.102, 0.6592, 0.9525], ["O", 0.3433, 0.5914, 0.8538], ["B", 0.6889, 0.1107, 0.7547], ["Be", 0.8343, 0.9494, 0.8404], ["Be", 0.7692, 0.5993, 0.7111], ["Be", 0.7563, 0.7912, 0.8932], ["Be", 0.2609, 0.2486, 0.8097], ["B", 0.9826, 0.0006, 0.9355], ["O", 0.6475, 0.827, 0.6378], ["O", 0.1606, 0.1232, 0.7565], ["O", 0.0393, 0.5179, 0.6372], ["O", 0.872, 0.1874, 0.6391], ["O", 0.2929, 0.6022, 0.7625], ["O", 0.1489, 0.089, 0.8138], ["B", 0.1017, 0.3669, 0.8033], ["O", 0.6842, 0.3138, 0.9648], ["Be", 0.6162, 0.0309, 0.825]]}, "definitions": "The barrier for holes is the channel's valence edge less the insulator's, and that for electrons is the insulator's conduction edge less the channel's. By our own rule, the glass's valence edge passes over one filled level for every 20 anions, which in oxides usually puts it 0.2 to 0.7 eV under the highest, and with nitrogen can put it further. Its conduction edge passes over up to as many empty levels that are spread over fewer than ten atoms.", "run_times": ["r²SCAN and HSE06 on the channel's crystal (8 atoms): 8 s on 16 vCPUs (Intel Xeon).", "melt, quench and vibrations of the glass with PET-MAD, 6 runs (138 atoms): 2,445 to 4,229 s each on 4 vCPUs (AMD EPYC).", "r²SCAN relaxation of the glass in the DFT code, 6 runs (138 atoms): 174 to 626 s each on 16 vCPUs (Intel Xeon).", "levels of the glass in the DFT code, once with HSE06 and twice with dielectric-dependent PBE0, 6 runs (138 atoms): 273 to 420 s each on 16 vCPUs (Intel Xeon).", "melt and quench of the insulator on the channel with PET-MAD, 10 runs (311 atoms): 763 to 2,041 s each on 16 vCPUs (AMD EPYC, Intel Xeon).", "r²SCAN relaxation of the stack in the DFT code, 10 runs (407 atoms): 198 to 306 s each on 16 vCPUs (Intel Xeon)."]}